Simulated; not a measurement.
{"formula": "La2O2(SO4)", "space_group": "C2/c", "property": "sound speeds, the Debye temperature, and rough estimates of the thermal conductivity", "method": {"name": "Christoffel's equation for sound, starting from the crystal as relaxed in vdW-DF3-opt2", "program": "VASP 6.6.1", "run_in": "vdW-DF3-opt2", "by_quantity": ["Debye temperature, longitudinal speed of sound, transverse speed of sound: vdW-DF3-opt2, from the elastic constants"], "in_general": "The elastic constants, from strained cells in the ground state's own method, give the speeds and the Debye temperature. Cahill's model gives the conductivity of a glass, and Slack's formula a rough one for the crystal, with no scattering calculated and the anharmonicity guessed from Poisson's ratio. In our test on 51 measured crystals, with r²SCAN's elastic constants, Slack's was typically off by a factor of 2.6, either way. The ground state's own program gives the stresses. Our own scripts fit the elastic constants to them, and apply the published formulas."}, "structure": {"cell": {"a": 14.355, "b": 4.275, "c": 8.36, "beta": 107.05}, "sites": [["La", "8f", 0.1672, 0.0063, 0.0836], ["S", "4e", 0, 0.4441, 0.25], ["O", "8f", 0.0011, 0.2383, 0.3958], ["O", "8f", 0.0899, 0.3619, 0.7935], ["O", "8f", 0.247, 0.4866, 0.6235]], "relaxed_in": "vdW-DF3-opt2", "starting_structure": "a calculated one from the Materials Project"}, "values": {"longitudinal_sound_speed_of_a_polycrystal_in_km/s": 5.53, "shear_sound_speed_of_a_polycrystal_in_km/s": 2.78, "Debye_mean_of_the_sound_speeds_in_km/s": 3.1, "highest_sound_speed_in_any_direction_in_km/s": 5.8, "lowest_sound_speed_in_any_direction_in_km/s": 2.37, "acoustic_impedance_of_a_polycrystal_in_MRayl": 30.4, "Debye_temperature_from_the_elastic_constants_in_K": 387, "least_lattice_thermal_conductivity_at_300_K_by_Cahill's_model_in_W/(m_K)": 0.95, "lattice_thermal_conductivity_at_300_K_by_Slack's_formula_in_W/(m_K)": 2.3}, "notes_on_the_results": {"notes": ["Sound, from the elastic constants by VASP's vdW-DF3-opt2: in a polycrystal 5.53 km/s lengthwise and 2.78 in shear, from a bulk modulus of 111 GPa, a shear modulus of 42.5 GPa and a density of 5.50 g/cm³. Its acoustic impedance is 30.4 MRayl.", "The three waves' speeds in km/s are 5.41, 2.79 and 2.51 along a; 5.50, 3.43 and 2.46 along b; 5.46, 3.42 and 3.00 along c. Over all directions they range from 2.37 to 5.80.", "Debye temperature: 387 K, from a mean speed of 3.10 km/s, which is over the single crystal's directions and weights the slowest waves most.", "Cahill's model gives 0.95 W/(m K) at 300 K for the conductivity that its lattice would have as a glass, which is roughly the least that it could have.", "Slack's formula gives 2.3 W/(m K) at 300 K, for 18 atoms in the primitive cell and a Grüneisen parameter of 1.98, which is only guessed from Poisson's ratio, 0.33. No scattering of phonons was calculated."]}, "run_times": {"this_calculation": ["The learned potential PET-OMat, finite-difference Hessian to precondition DFT's relaxation, 9 runs (18 atoms): 10 to 15 s each on 4 vCPUs (AMD EPYC), summing to 2.1 min.", "VASP, vdW-DF3-opt2 relaxation in a fixed cell for the elastic constants, 9 runs (18 atoms, 80 k-points): from 3.4 min (2 steps) to 13 min (6 steps) on 32 vCPUs, summing to 63 min.", "Together these used 34 vCPU-hours."]}}